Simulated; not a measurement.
{"formula": "CdSiAsP", "space_group": "I2_12_12_1", "property": "pair of antisites", "of": {"defect": "Cd and Si on each other's sites", "charge": 0}, "method": {"name": "r²SCAN supercell, relaxed in a fixed cell", "program": "dft", "known_error": "It wasn't checked against measurement; in our tests larger cells changed it by up to 0.52 eV, and may change it by more where the two atoms aren't neighbours or leave their sites."}, "notes": ["Two nearby atoms of unlike elements, from among As, Cd and Si, were exchanged in a supercell of 64 atoms that repeats every 11.7 Å, and all atoms were relaxed in the fixed cell.", "Only the neutral defect was calculated, though in a crystal with a gap a charged one may cost less.", "The remaining notes are on the crystal's structure and ground state.", "The gap in r²SCAN is typically 20 to 30% too narrow, by our tests."], "values": {"energy_to_exchange_two_nearby_atoms_eV": 1.81}, "structure": {"cell": {"a": 5.766, "b": 5.846, "c": 10.705}, "sites": [["Cd", "4c", 0, 0.25, 0.1173], ["Si", "4c", 0, 0.25, 0.6208], ["As", "4a", 0.2884, 0, 0.25], ["P", "4b", 0.25, 0.5485, 0]], "relaxed_in": "r²SCAN", "starting_structure": "a calculated one, made by putting other elements into a structure from the Materials Project or the Crystallography Open Database and relaxing it with the learned potential PET-OMat"}, "ground_state": {"method": "r²SCAN", "program": "dft", "energy_above_hull_meV_per_atom": 6, "magnetic_order": "none"}, "notes_on_the_results": {"notes": ["The cheapest pair is Cd–Si (4.11 Å), whose exchange takes 1.81 eV.", "The mean distance to the atoms that were nearest to each site goes from 2.61 to 2.38 Å with Si on Cd's site (2 As and 2 P, which end at 2.26 to 2.46 Å) and from 2.31 to 2.54 Å with Cd on Si's site (2 As and 2 P).", "The crystal's gap in r²SCAN is 1.49 eV, and the swap leaves no level deep in it, and no free electrons or holes. Its filled levels lie up to about 0.1 eV above the valence band.", "A learned potential (PET-OMat) gave DFT its first guesses, and found no other low minimum by pushing the atoms around this pair, leaving aside any in which it goes back. Also relaxed: Cd–Si (4.02 Å), 0.20 eV higher; Cd–Si (3.88 Å), 0.22 eV higher; As–Si (2.35 Å), 0.27 eV higher; As–Cd (2.63 Å), 1.13 eV higher."]}, "run_times": {"this_property": ["The learned potential PET-OMat, relaxations of a supercell with an antisite pair (64 atoms, 5 defect positions): 31 s on 16 vCPUs (Intel Xeon).", "r²SCAN relaxation in a fixed cell, 6 runs (64 atoms, 4 k-points): from 35 s (4 steps) to 58 s (7 steps) on 16 vCPUs (Intel Xeon), summing to 4.5 min.", "r²SCAN single point, 11 runs (64 atoms): from 21 s (4 k-points, spin-polarised) to 2.9 min (3×3×3 k-mesh) on 16 vCPUs, summing to 11 min.", "r²SCAN single point, 2 runs (8 atoms): 18 s (32 k-points) and 48 s (216 k-points) on 4 vCPUs (Intel Xeon).", "Together these used 4.4 vCPU-hours.", "Its runs, timed or not, include those on the perfect crystal."]}}